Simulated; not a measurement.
{"formula": "K2ReCl6", "space_group": "Fm-3m", "property": "quasiparticle band gap", "method": {"name": "G₀W₀ from r²SCAN, without phonons or spin–orbit coupling", "program": "VASP 6.6.1", "known_error": "We have no test on such magnets, and in our tests on 16 magnetic insulators of 3d metals, G₀W₀ from r²SCAN missed the measured gap, mostly an optical one, by 0.35 eV on average and by 1.1 at worst, and was usually too narrow."}, "notes": ["Whether the gap is direct is judged in the zone of the magnetic cell, which is twice as large as the crystal's primitive cell and folds its bands.", "Spin–orbit coupling on Re could move the gap by tenths of an eV or more, either way.", "Excitations within a partly filled d shell can absorb light far below this gap.", "VASP gives the quasiparticle levels, in the ground state's magnetic order, and our own scripts extrapolate them in k-points and basis and interpolate them between k-points.", "The remaining notes are on the crystal's structure and ground state.", "The magnetic orders were compared without spin–orbit coupling, which is strong on Re, and can change which is lowest.", "r²SCAN+rVV10 can choose the wrong magnetic order, or give one to a crystal that really has none."], "structure": {"cell": {"a": 9.73}, "sites": [["K", "8c", 0.25, 0.25, 0.25], ["Re", "4a", 0, 0, 0], ["Cl", "24e", 0.2424, 0, 0]], "relaxed_in": "r²SCAN+rVV10", "starting_structure": "a measured one from the Crystallography Open Database"}, "values": {"band_gap_eV": 3.43, "gap_type": "indirect", "least_direct_gap_eV": 3.7, "numerical_error_eV": 0.16, "band_gap_with_spin_orbit_eV": null, "band_gap_in_r²SCAN_eV": 1.7, "quasiparticle_weight_at_valence_top": 0.77, "quasiparticle_weight_at_conduction_bottom": 0.78}, "ground_state": {"method": "r²SCAN+rVV10", "program": "our DFT code", "energy_above_hull_meV_per_atom": 0, "band_gap_eV": 1.64, "band_gap_with_spin_orbit_eV": 1.64, "magnetic_order": "antiferromagnetic"}, "notes_on_the_results": {"notes": ["By their charge within the atoms' spheres, the states at the top are 50% Re d and 31% Cl p, and those at the bottom 63% Re d. In these runs r²SCAN's own gap is 1.70 eV. The electrons' permittivity ε∞, in the RPA on r²SCAN's orbitals, is 3.0 on the finest mesh. The quasiparticles' weights Z are 0.77 at the top and 0.78 at the bottom.", "Convergence: meshes of 2, 8 and 18 k-points, with the screening and the empty bands cut off at 100 eV, put the two edge states 3.45 eV apart. Extrapolating the mesh changes that by 0.00 eV, and extrapolating the basis by −0.02 eV. These steps are numerical, and only their sum is G₀W₀'s gap. The basis's effect was found on a coarse mesh, in the chemical cell with parallel spins, with cutoffs of up to 360 eV, and carried to these states by a fit on their orbitals. The gap's numerical error is about ±0.16 eV, mostly from the basis.", "With spin–orbit coupling and the spins along c, the gap is 3.30 eV. The shifts are those of like states in self-consistent r²SCAN+U, at the edges' k-points and others near them in energy. That run has a U of 4 eV, starts from the collinear filling of the d orbitals, and tries no other. These values with the coupling are unsure, since on Re the coupling may be strong enough to reorder a shell or to bring another level to the gap, which such shifts would miss."]}, "run_times": {"this_property": ["Our DFT code, r²SCAN+rVV10 single point with band energies (18 atoms, 108 k-points, bands at 4 k-points, spin-polarised): 21 s on 16 vCPUs (Intel Xeon)."]}}